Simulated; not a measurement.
{"material": "amorphous Si₇₃Zr₂₀Ca₇ oxynitride with 42% N", "family": "silicate glasses and oxynitrides", "design": {"base": "Si", "second": "Ca", "second_percent": 7, "third": "Zr", "third_percent": 20, "fourth": null, "fourth_percent": 0, "nitrogen": 42}, "nominal_atomic_percent": {"Ca": 2.7, "N": 25.82, "O": 35.65, "Si": 28.13, "Zr": 7.71}, "method": "One cell of this glass, which learned potentials quenched from the melt and DFT then relaxed. One cell's values scatter about the glass's. Springs kept the hot anions from pairing. So fast a quench leaves more disorder than a real glass has, and the composition may really crystallise or unmix. VASP then calculated the cells in r²SCAN+rVV10 at one k-point, without spin. A learned potential proposes how the ions follow a strain or a field, and directions in which it slides are pinned. That can leave one cell's modulus a fifth too high. The moduli are Voigt's averages, an upper bound. Neighbours are counted within 1.32 times the cation's usual distance to its three nearest anions, and their means are over the cations. The mean bond length averages each kind of bond's median. The formation energy is from the elements' crystals and molecules, with no correction. The electrons' responses are plain r²SCAN's. The spectrum is of independent electrons on a finer mesh, with the empty bands raised by HSE06's shift. Tauc's line is fitted where α is 30,000 to 200,000 per cm, and no gap is given where it ends well below the cells' lowest transitions. The index is at 633 nm, from ε∞ in a finite field, with that spectrum's dispersion.", "check_against_measurements": {"summary": "Against measurements on dense films and bulk glasses of oxides and oxynitrides, this method's mean error, and its root-mean-square error in a change, were: density 1% low and 5% (45 cases); Young's modulus 18% low and 21% (29 cases); index 1% high and 3% (34 cases); dielectric constant κ 3% low and 37% (76 cases); Tauc gap 13% low and 23% (31 cases, and 1 with no value). Over amorphous materials of all sorts, they were 1% high and 2% for 50 bond lengths, and 1% high and 13% for 53 coordination numbers. No formation energy or thermal conductivity was compared.", "properties": {"density": {"bar": "met", "least_change_taken_as_resolved": "12%"}, "Young's modulus": {"bar": "missed, with an error in a change of 21% (23% among films), against a bar of 11% and 64% for predicting no change", "least_change_taken_as_resolved": "26%"}, "refractive index": {"bar": "missed, with an error in a change of 4.1% among films, against a bar of 3.5% and 19% for predicting no change", "least_change_taken_as_resolved": "7%"}, "dielectric constant κ": {"bar": "missed, with an error in a change of 37% (45% among films), against a bar of 15% and 90% for predicting no change", "least_change_taken_as_resolved": "45%"}, "Tauc gap": {"bar": "missed, with an error in a change of 23%, against a bar of 9% and 39% for predicting no change", "least_change_taken_as_resolved": "26%"}, "mean bond length": {"bar": "missed, with an error in a change of 2.7% among films, against a bar of 2% and 22% for predicting no change", "least_change_taken_as_resolved": "4%"}, "mean coordination number": {"bar": "missed, with an error in a change of 13% (15% among films), against a bar of 10% and 69% for predicting no change", "least_change_taken_as_resolved": "17%"}}}, "atoms_in_the_cell": {"Ca": 3, "N": 26, "O": 36, "Si": 29, "Zr": 7}, "density_g_per_cm3": 3.223, "youngs_modulus_gpa": 144.063, "mean_coordination": 4.436, "mean_bond_length_angstrom": 1.86, "formation_energy_ev_per_atom": -2.255, "static_dielectric_constant": 8.682, "refractive_index": 1.871, "tauc_gap_ev": 3.924, "bulk_modulus_gpa": 100.25, "shear_modulus_gpa": 57.146, "electronic_dielectric_constant": 3.399, "hse06_gap_between_levels_at_gamma_ev": 4.054, "failures": [], "structure_from_the_learned_potential": {"cubic_cell_side_angstrom": 10.918, "positions_angstrom": {"Ca": [[2.065, 7.551, 10.019], [10.491, 5.374, 5.547], [8.086, 7.49, 0.692]], "N": [[5.948, 8.861, 4.791], [9.944, 5.968, 0.515], [3.904, 10.554, 0.589], [3.548, 3.648, 7.397], [3.988, 9.734, 6.529], [1.083, 0.581, 0.435], [3.636, 5.165, 0.625], [8.553, 3.766, 10.048], [8.678, 1.703, 3.899], [5.211, 5.997, 9.282], [7.084, 1.251, 10.749], [10.444, 7.844, 2.485], [7.713, 8.14, 3.119], [5.649, 7.302, 6.887], [10.887, 10.85, 8.611], [4.347, 1.391, 9.224], [1.015, 5.081, 2.374], [5.281, 9.655, 9.563], [10.48, 3.213, 1.126], [6.343, 5.978, 1.122], [9.852, 0.257, 6.412], [2.496, 10.099, 9.103], [8.58, 1.798, 8.287], [1.486, 9.911, 6.359], [5.82, 6.007, 3.996], [6.748, 10.869, 2.588]], "O": [[0.877, 2.8, 9.774], [6.632, 9.719, 7.259], [2.707, 7.759, 7.838], [3.37, 2.504, 1.291], [9.766, 9.922, 3.935], [3.383, 7.816, 4.496], [3.715, 0.54, 3.994], [7.531, 5.661, 7.655], [0.495, 9.104, 10.769], [10.334, 4.387, 7.624], [7.539, 10.876, 5.104], [1.257, 2.191, 2.863], [1.498, 4.366, 5.912], [1.621, 10.139, 2.954], [4.712, 1.476, 6.412], [3.77, 5.535, 5.671], [10.218, 3.871, 3.801], [5.284, 3.853, 2.426], [5.942, 1.993, 4.241], [8.448, 3.949, 5.617], [4.324, 7.711, 0.16], [9.017, 10.387, 1.221], [8.294, 10.16, 8.989], [7.756, 4.332, 3.06], [6.082, 2.825, 8.404], [3.56, 3.051, 4.642], [6.78, 9.417, 0.509], [3.362, 5.728, 3.143], [9.695, 1.287, 10.594], [1.696, 7.022, 1.218], [9.259, 7.315, 5.015], [5.1, 8.826, 2.22], [1.257, 1.761, 7.033], [2.055, 5.426, 8.791], [7.236, 7.85, 9.163], [5.429, 3.36, 10.818]], "Si": [[8.442, 2.048, 9.969], [0.978, 10.446, 9.905], [6.445, 6.685, 8.298], [3.055, 4.037, 5.79], [4.187, 6.422, 4.306], [0.577, 0.289, 7.008], [9.293, 8.283, 3.674], [8.665, 3.408, 4.09], [4.469, 1.728, 4.833], [5.459, 8.978, 6.409], [7.113, 0.964, 3.87], [2.519, 5.693, 1.804], [0.391, 3.501, 2.602], [2.68, 9.37, 7.508], [6.364, 9.201, 3.169], [4.584, 2.334, 7.779], [9.25, 0.25, 8.095], [6.808, 9.447, 8.851], [5.773, 2.09, 9.927], [6.326, 5.1, 2.583], [5.003, 6.184, 0.101], [3.987, 10.726, 9.777], [0.149, 6.459, 1.684], [9.615, 4.385, 0.236], [0.173, 1.993, 0.06], [5.025, 9.204, 0.544], [9.133, 0.244, 4.912], [7.452, 10.838, 1.006], [4.4, 3.684, 1.087]], "Zr": [[2.81, 9.678, 4.731], [3.718, 5.937, 7.842], [10.882, 9.838, 1.744], [1.277, 3.61, 8.021], [7.084, 7.131, 5.108], [2.669, 0.796, 1.951], [8.442, 3.824, 7.743]]}}, "structure_relaxed_by_dft": {"cubic_cell_side_angstrom": 10.9, "positions_angstrom": {"Ca": [[2.032, 7.523, 10.007], [10.502, 5.409, 5.556], [8.096, 7.504, 0.699]], "N": [[5.894, 8.863, 4.777], [9.929, 5.959, 0.527], [3.878, 10.546, 0.579], [3.538, 3.627, 7.375], [3.976, 9.707, 6.539], [1.07, 0.562, 0.445], [3.637, 5.162, 0.617], [8.539, 3.757, 10.027], [8.675, 1.717, 3.883], [5.2, 5.991, 9.252], [7.06, 1.252, 10.727], [10.424, 7.836, 2.49], [7.693, 8.149, 3.13], [5.684, 7.301, 6.864], [10.871, 10.816, 8.584], [4.327, 1.385, 9.197], [1.025, 5.055, 2.356], [5.272, 9.646, 9.569], [10.432, 3.193, 1.147], [6.352, 5.986, 1.102], [9.842, 0.262, 6.399], [2.472, 10.061, 9.094], [8.551, 1.79, 8.269], [1.479, 9.869, 6.331], [5.829, 5.987, 3.979], [6.707, 10.875, 2.582]], "O": [[0.899, 2.788, 9.782], [6.614, 9.738, 7.265], [2.681, 7.725, 7.824], [3.362, 2.507, 1.312], [9.75, 9.914, 3.933], [3.366, 7.762, 4.5], [3.751, 0.526, 3.972], [7.551, 5.65, 7.689], [0.458, 9.071, 10.754], [10.315, 4.351, 7.587], [7.524, 10.871, 5.09], [1.237, 2.154, 2.866], [1.505, 4.381, 5.902], [1.623, 10.128, 2.959], [4.696, 1.458, 6.386], [3.81, 5.506, 5.671], [10.225, 3.883, 3.82], [5.308, 3.844, 2.403], [5.951, 2.029, 4.241], [8.406, 3.969, 5.587], [4.306, 7.699, 0.156], [8.992, 10.397, 1.238], [8.293, 10.14, 8.986], [7.781, 4.344, 3.014], [6.073, 2.817, 8.369], [3.545, 3.044, 4.612], [6.762, 9.398, 0.524], [3.353, 5.67, 3.153], [9.684, 1.281, 10.552], [1.7, 7.024, 1.238], [9.246, 7.306, 5.012], [5.068, 8.823, 2.222], [1.278, 1.74, 7.011], [2.054, 5.395, 8.791], [7.226, 7.845, 9.162], [5.406, 3.367, 10.774]], "Si": [[8.423, 2.047, 9.951], [0.957, 10.414, 9.897], [6.447, 6.679, 8.287], [3.053, 4.025, 5.772], [4.193, 6.385, 4.294], [0.585, 0.269, 6.984], [9.28, 8.28, 3.674], [8.665, 3.424, 4.067], [4.472, 1.733, 4.807], [5.46, 8.983, 6.401], [7.106, 0.985, 3.857], [2.523, 5.678, 1.801], [0.392, 3.485, 2.605], [2.662, 9.337, 7.496], [6.334, 9.208, 3.17], [4.573, 2.317, 7.754], [9.237, 0.255, 8.083], [6.797, 9.444, 8.853], [5.75, 2.083, 9.902], [6.338, 5.101, 2.557], [5.004, 6.183, 0.089], [3.963, 10.703, 9.751], [0.151, 6.446, 1.7], [9.572, 4.377, 0.255], [0.171, 1.988, 0.081], [5.002, 9.194, 0.544], [9.12, 0.265, 4.903], [7.422, 10.835, 1.006], [4.395, 3.683, 1.08]], "Zr": [[2.833, 9.643, 4.719], [3.701, 5.912, 7.833], [10.86, 9.844, 1.75], [1.263, 3.579, 8.014], [7.075, 7.127, 5.085], [2.688, 0.784, 1.956], [8.412, 3.804, 7.696]]}}, "run_times": ["melt and quench on the learned potential PET-MAD-S 1.6 (with VASP's single points, to correct its pressure), 6 runs (99 to 102 atoms): 4,587 to 8,021 s each on 4 vCPUs (AMD EPYC, Intel Xeon).", "r²SCAN+rVV10 relaxation in VASP, 6 runs (99 to 102 atoms): 227 to 681 s each on 16 vCPUs (AMD EPYC, Intel Xeon).", "r²SCAN response to a field in VASP, 4 runs (99 to 101 atoms): 1,442 to 1,978 s each on 16 vCPUs (AMD EPYC).", "r²SCAN+rVV10 force constants in VASP, 4 runs (99 to 101 atoms): 474 to 736 s each on 16 vCPUs (AMD EPYC, Intel Xeon).", "r²SCAN+rVV10 elastic constants in VASP, 6 runs (99 to 102 atoms): 564 to 1,206 s each on 16 vCPUs (AMD EPYC).", "HSE06 levels in VASP, 4 runs (99 to 101 atoms): 170 to 228 s each on 16 vCPUs (AMD EPYC).", "r²SCAN optical spectrum in VASP, 4 runs (99 to 101 atoms): 410 to 751 s each on 16 vCPUs (AMD EPYC, Intel Xeon)."]}